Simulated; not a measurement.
{"formula": "RbNa3S2", "space_group": "C2/m", "property": "effective masses", "method": {"name": "r²SCAN+rVV10 without spin–orbit coupling or phonons, as the bare bands' conductivity masses, averaged over each edge's carriers at 300 K", "program": "The DFT code and BoltzTraP2 26.3.1", "known_error": "We have no test on bands as narrow as its holes', whose masses depend strongly on the functional, and whose real carriers often hop as small polarons, while in our tests the electrons' masses of 12 semiconductors were 8% off HSE06's."}, "notes": ["A carrier's mass is the harmonic mean over directions.", "The distance to the next band is the least at one k-point, among the states within 0.1 eV of the edge.", "Coordinates of k are in the reciprocal axes of the conventional cell.", "The remaining notes are on the crystal's structure and ground state.", "The gap in r²SCAN+rVV10 is typically 20 to 30% too narrow, by our tests."], "values": {"electron_mass_mₑ": 0.36, "electron_masses_by_direction_mₑ": {"along b": 0.33, "at 14° from [10−1]": 0.36, "at 13° from [101]": 0.4}, "electron_density_of_states_mass_mₑ": 0.35, "effective_density_of_conduction_states_at_300_K_per_cm3": 5.2e+18, "conduction_bottom_at": "Γ", "distance_to_the_next_conduction_band_eV": 1.35, "hole_mass_mₑ": 3.3, "hole_masses_by_direction_mₑ": {"along b": 1.8, "at 21° from [101]": 3.3, "at 6° from [10−1]": 24}, "hole_density_of_states_mass_mₑ": 9.4, "effective_density_of_valence_states_at_300_K_per_cm3": 7.2e+20, "valence_top_at": "zone-boundary point k = (0, 0, 0.5)", "distance_to_the_next_valence_band_eV": 0.0}, "structure": {"cell": {"a": 17.977, "b": 4.47, "c": 11.106, "beta": 101.03}, "sites": [["Rb", "2a", 0, 0, 0], ["Rb", "4i", 0.1613, 0, 0.7107], ["Na", "2d", 0, 0.5, 0.5], ["Na", "4i", 0.0447, 0, 0.3177], ["Na", "4i", 0.217, 0, 0.396], ["Na", "4i", 0.324, 0, 0.0362], ["Na", "4i", 0.3789, 0, 0.7908], ["S", "4i", 0.1896, 0, 0.1353], ["S", "4i", 0.357, 0, 0.5391], ["S", "4i", 0.463, 0, 0.2134]], "relaxed_in": "r²SCAN+rVV10", "starting_structure": "a calculated one from the Alexandria database"}, "ground_state": {"method": "r²SCAN+rVV10", "program": "dft", "energy_above_hull_meV_per_atom": 70, "magnetic_order": "none"}, "notes_on_the_results": {"notes": ["The valence band comes within 0.02 eV of its top at Γ too."]}, "run_times": {"this_property": ["r²SCAN+rVV10 single point with band energies, 6 runs (18 atoms, 25 k-points): from 11 s (bands at 36 k-points) to 31 s (bands at 164 k-points) on 16 vCPUs (Intel Xeon), summing to 2.1 min.", "r²SCAN+rVV10 single point with band energies (18 atoms, 25 k-points, bands at 1 k-point): 12 s on 4 vCPUs (Intel Xeon).", "BoltzTraP2, band interpolation and Boltzmann transport (18 atoms, 9 bands, 683 irreducible k-points): 18 s on 4 vCPUs (Intel Xeon).", "Together these used 36 vCPU-minutes."]}}